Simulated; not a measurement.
{"formula": "HfRh6SiP3", "space_group": "P-6", "property": "relaxed structure and formation energy", "method": {"name": "r²SCAN", "program": "dft", "known_error": "On compounds other than oxides and halides in our tests, it missed measured formation enthalpies by 0.06 eV per atom and volumes by 1.6% on average. Its competing phases and elements may have used any of our builds. Put on one zero, their energies agreed within 0.13 meV per atom in nine of ten, but about one magnetic run in fifty ended in another state."}, "notes": ["A learned potential took the relaxation's first steps, and DFT finished it. No distortion of lower symmetry was looked for, except any that an order of spins or orbitals brings, so the crystal may be unstable against one.", "The values with spin–orbit coupling rest on a further run, with no atom moved. All the others leave it out.", "The hull is built from a list of measured and predicted phases of these elements, in the same method. Most of those were relaxed by a learned potential and then loosely by DFT, which in a few left the potential's cell as it was.", "In our tests the cohesive energies of 22 transition metals missed by 0.4 eV per atom on average, and a compound carries its elements' errors in proportion.", "The states at the Fermi level are averaged over about 0.1 eV.", "A label such as Rh1 counts that element's sites, in the structure's order.", "Our list of phases has no other structure of this formula, so none was compared."], "values": {"formation_energy_eV_per_atom": -0.921, "energy_above_hull_meV_per_atom": 53, "cohesive_energy_eV_per_atom": 5.81, "band_gap_eV": 0.0, "states_at_fermi_level_per_eV_per_atom": 0.3, "unenhanced_sommerfeld_coefficient_mJ_per_K2_per_mol_of_atoms": 0.7, "density_g_per_cm3": 9.82, "volume_Å3_per_atom": 14.09, "magnetic_order": "none", "formation_energy_with_spin_orbit_eV_per_atom": -0.917, "band_gap_with_spin_orbit_eV": 0.0, "states_at_fermi_level_with_spin_orbit_per_eV_per_atom": 0.3, "dimensions_of_bonding": 3, "is_polar": false, "nearest_neighbours_Å": {"Rh–P": 2.22, "Rh–Si": 2.45, "Hf–P": 2.88}, "neighbours": {"Hf": "6 P at 2.88 Å, 9 Rh (6 at 2.97 and 3 at 3.21 Å) and 2 Hf at 3.68 Å [HfP₆ trigonal prism]", "Rh1": "4 P (2 at 2.29 and 2 at 2.77 Å), 1 Si at 2.45 Å, 6 Rh (4 at 2.81 and 2 at 2.89 Å) and 1 Hf at 3.21 Å", "Rh2": "2 P at 2.22 and 2.33 Å, 2 Si at 2.51 Å, 6 Rh (2 at 2.81, 2 at 2.89 and 2 at 2.96 Å) and 2 Hf at 2.97 Å", "Si": "9 Rh (3 at 2.45 and 6 at 2.51 Å) [tricapped trigonal prism]", "P": "6 Rh (4 at 2.22 to 2.33 and 2 at 2.77 Å) and 2 Hf at 2.88 Å"}, "shortest_distances_of_other_pairs_Å": {"Si–Si": 3.68}, "lowest_mixture_of_other_formulas": [{"formula": "Rh2P", "space_group": "Fm-3m", "share_of_atoms": 0.545, "formation_energy_eV_per_atom": -0.844, "structure_is_from": "the Materials Project"}, {"formula": "HfRhP", "space_group": "Pnma", "share_of_atoms": 0.273, "formation_energy_eV_per_atom": -1.32, "structure_is_by_analogy": true}, {"formula": "RhSi", "space_group": "Pnma", "share_of_atoms": 0.182, "formation_energy_eV_per_atom": -0.846, "structure_is_from": "the Materials Project"}], "energy_above_that_mixture_meV_per_atom": 53}, "structure": {"cell": {"a": 6.969, "c": 3.685}, "sites": [["Hf", "1a", 0, 0, 0], ["Rh", "3j", 0.4907, 0.0696, 0], ["Rh", "3k", 0.1695, 0.7846, 0.5], ["Si", "1c", "1/3", "2/3", 0], ["P", "3k", 0.367, 0.1709, 0.5]], "relaxed_in": "r²SCAN", "before_relaxation": {"source": "a calculated one, made by putting other elements into a structure from the Materials Project or the Crystallography Open Database and relaxing it with the learned potential PET-OMat", "space_group": "P-6", "cell": {"a": 7.027, "c": 3.644}, "sites": [["Hf", "1a", 0, 0, 0], ["Rh", "3j", 0.508, 0.0685, 0], ["Rh", "3k", 0.1776, 0.7952, 0.5], ["Si", "1c", "1/3", "2/3", 0], ["P", "3k", 0.3729, 0.1801, 0.5]]}}, "notes_on_the_results": {"notes": ["Through its 6 P, Hf shares faces with 2 Hf, edges with 12 Rh, and corners with 12 Rh. Through its 4 P, Rh1 shares edges with 2 Hf and 4 Rh, and corners with 4 Hf and 12 Rh (Rh–P–Rh 70 to 138°). Through its 2 P, Rh2 shares edges with 2 Hf, and corners with 10 Rh (Rh–P–Rh 70 to 138°). That count leaves out Si.", "The formation energy is relative to hcp Hf, fcc Rh, diamond Si and black P (measured enthalpies usually start from red P or else from white P, which lies higher).", "No lower state came from starting with parallel spins."]}, "run_times": {"relaxation_and_ground_state": ["The learned potential PET-MAD, first guess at the structure, which DFT may not use (11 atoms): 11 s on 4 vCPUs (AMD EPYC).", "r²SCAN single point, 5 runs (11 atoms): from 11 s (250 k-points, light settings) to 29 s (686 k-points) on 4 vCPUs (AMD EPYC), summing to 1.8 min.", "r²SCAN relaxation (11 atoms, 270 k-points, 7 steps): 16 s on 16 vCPUs (AMD EPYC).", "r²SCAN single point with band energies (11 atoms, 396 k-points, bands at 192 k-points): 16 s on 16 vCPUs (AMD EPYC).", "r²SCAN single point with density of states (11 atoms, 200 k-points, 1,600-point k-mesh for the density of states): 15 s on 16 vCPUs (AMD EPYC).", "r²SCAN+SOC single point with density of states (11 atoms, 200 k-points, 1,600-point k-mesh for the density of states): 40 s on 16 vCPUs (AMD EPYC).", "Together these used 31 vCPU-minutes."]}}